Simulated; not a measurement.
{"formula": "CaMg30CrO32", "space_group": "P4/mmm", "property": "refractive index and optical absorption", "method": {"name": "r²SCAN+U by independent particles, moved to HSE06's gap, without excitons, local fields, phonons or spin–orbit coupling", "program": "dft", "known_error": "We have no test on magnets, and in our tests on 54 other crystals with direct gaps over 1.2 eV, it missed the refractive index measured below the gap by 3% on average."}, "notes": ["In a magnet one shift for all transitions is crude, and those within an ion's own shell, which colour many such crystals, are missing.", "The onsets share the error of HSE06's gap. In our tests on 44 magnetic insulators of 3d metals, HSE06 missed the measured gap, mostly an edge of absorption, by 0.7 eV on average, and was usually too wide.", "The remaining notes are on the crystal's structure and ground state.", "In our tests on oxides, the gap in r²SCAN with a U missed measured ones by 0.5 eV on average, and was about as often too wide as too narrow.", "r²SCAN+U can choose the wrong magnetic order, or give one to a crystal that really has none."], "caution": "The crystal's structure or ground state is in some doubt; see the notes after the results.", "structure": {"cell": {"a": 8.445, "c": 8.523}, "sites": [["Ca", "1a", 0, 0, 0], ["Mg", "1b", 0, 0, 0.5], ["Mg", "1d", 0.5, 0.5, 0.5], ["Mg", "2e", 0, 0.5, 0.5], ["Mg", "2f", 0, 0.5, 0], ["Mg", "4j", 0.2525, 0.2525, 0], ["Mg", "4k", 0.2502, 0.2502, 0.5], ["Mg", "8s", 0.2532, 0, 0.2533], ["Mg", "8t", 0.2512, 0.5, 0.2526], ["Cr", "1c", 0.5, 0.5, 0], ["O", "2g", 0, 0, 0.2622], ["O", "2h", 0.5, 0.5, 0.2661], ["O", "4i", 0, 0.5, 0.2515], ["O", "4l", 0.2628, 0, 0], ["O", "4m", 0.2516, 0, 0.5], ["O", "4n", 0.2521, 0.5, 0], ["O", "4o", 0.2476, 0.5, 0.5], ["O", "8r", 0.25, 0.25, 0.2495]], "relaxed_in": "r²SCAN+U (U = 1 eV on Cr)", "starting_structure": "a calculated one from the Materials Project"}, "values": {"refractive_index_at_long_wavelengths": 1.7, "electronic_permittivity": 2.89, "refractive_index_at_589_nm": 1.72, "refractive_index_at_589_nm_by_polarisation": {"across c": 1.71, "along c": 1.72}, "birefringence_at_long_wavelengths": 0.001, "birefringence_at_589_nm": 0.002, "abbe_number": 63, "onset_of_direct_absorption_at_1_per_μm_eV": 5.42, "onset_above_band_gap_eV": 2.64, "onset_of_direct_absorption_at_10_per_μm_eV": 7.05, "direct_absorption_at_589_nm_per_μm": 0, "efficiency_of_an_ideal_solar_cell_0.5_μm_thick_by_direct_absorption_percent": 0.2}, "ground_state": {"method": "r²SCAN+U", "program": "dft", "energy_above_hull_meV_per_atom": 35, "magnetic_order": "ferromagnetic", "kind_of_order_is_decided_in_this_method": false}, "notes_on_the_results": {"notes": ["Every transition is moved up by 1.16 eV, which makes the least direct gap 2.83 eV, as in HSE06. The band gap in HSE06 is 2.78 eV, and without phonons nothing is absorbed between the two. The calculated cell is nearly 32 copies of a smaller one, whose bands it folds together, so the least direct gap here may be an indirect gap of that smaller cell.", "The transition across r²SCAN+U's least direct gap, at Z in this cell's folded zone, is forbidden or nearly so: its Kane energy 2|p|²/m is under 0.01 eV. No transition at that point up to 3.0 eV higher has a mean Kane energy of 1 eV.", "Direct absorption that is under 1 per μm, but can still matter in a thick piece, begins at the least direct gap of 2.83 eV.", "Some polarisation reaches 1 per μm at 5.28 eV, and each has done so by 5.43 eV. But they don't all reach it at once until 6.69 eV. By axis, it is first reached at 5.42 eV across c and 5.28 eV along c.", "Sunlight (AM1.5G) offers 3.3 mA/cm² above the band gap of 2.78 eV, of which a film 500 nm thick on a mirror, with no reflection at its front, absorbs 0.1. With only the radiative loss of a perfect absorber with that gap, a film's efficiency would be 0.2%.", "The remaining notes are on the crystal's structure and ground state.", "The lowest calculated mixture of competing phases rests on the fitted energy of Cr, with which that metal's compounds are usually off by 0.1 eV for each of its atoms, and seldom by over 0.3. Alloys and other metal-rich compounds of Cr are left out in r²SCAN+U, and one of them might lower the mixture.", "The magnetic order is undecided, since the lowest states are too close to rank with confidence. The spins lie 8.4 Å or more apart and hardly couple, so they would be paramagnetic at all but the lowest temperatures."]}, "run_times": {"this_property": ["HSE06 single point with band energies (64 atoms, 8 k-points, bands at 3 k-points, spin-polarised): 66 s on 32 vCPUs (Intel Xeon).", "r²SCAN+U single point with independent-particle optics (64 atoms, 128 k-points, 420 bands, k·p interpolation between the k-points, spin-polarised): 3.4 min on 16 vCPUs (Intel Xeon).", "r²SCAN+U single point with independent-particle optics (64 atoms, 128 k-points, 1 k-point for the optics, 92 empty bands, spin-polarised): 2.3 min on 16 vCPUs (Intel Xeon).", "Together these used 2.1 vCPU-hours."]}}